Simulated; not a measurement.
{"formula": "Ba2GdInTe5", "space_group": "Cmc2_1", "property": "cell", "units": {"volume": "Å³ per atom", "a": "Å", "b": "Å", "c": "Å"}, "notes": ["A calculated cell leaves out zero-point and thermal expansion, unless its method names them.", "The starting structure is a measured one from the Crystallography Open Database, with 18 atoms in the primitive cell.", "Each ground state has the lowest of a few collinear magnetic orders, which needn't be the real crystal's.", "A method without structure_from relaxed the crystal itself. Its time sums all of its runs on this crystal, with any search of magnetic orders. A method with structure_from starts from that ground state, whose runs its time leaves out, and so does one with relaxed_again_from, which then relaxes the crystal by its own method. Runs on elements and free atoms, which many crystals share, are mostly left out too. Machines differ, so like runs' times can differ severalfold. K-points are counted before symmetry."], "calculated": {"the local density approximation": [{"method": "LDA", "program": "our DFT code", "values": {"volume": 33.87, "a": 4.483, "b": 19.773, "c": 13.758}, "magnetic_order": "antiferromagnetic", "vCPU_hours": 4.4, "longest_run": "Our DFT code, LDA single point (36 atoms, 10 k-points, spin-polarised, light settings): 4.0 min on 4 vCPUs (AMD EPYC)"}], "GGAs": [{"method": "AM05", "program": "VASP 6.6.1", "values": {"volume": 35.84, "a": 4.543, "b": 20.277, "c": 14.009}, "magnetic_order": "ferromagnetic, undecided"}, {"method": "BLYP", "program": "our DFT code", "values": {"volume": 40.76, "a": 4.686, "b": 21.254, "c": 14.734}, "magnetic_order": "antiferromagnetic", "vCPU_hours": 4.2, "longest_run": "Our DFT code, BLYP relaxation (36 atoms, 40 k-points, spin-polarised, 2 steps): 4.5 min on 16 vCPUs (AMD EPYC)"}, {"method": "PBE", "program": "VASP 6.6.1", "values": {"volume": 37.55, "a": 4.598, "b": 20.596, "c": 14.272}, "magnetic_order": "antiferromagnetic, undecided"}, {"method": "PBE", "program": "our DFT code", "values": {"volume": 37.54, "a": 4.597, "b": 20.597, "c": 14.272}, "magnetic_order": "antiferromagnetic", "vCPU_hours": 4.1, "longest_run": "Our DFT code, PBE single point with band energies (36 atoms, 40 k-points, bands at 68 k-points, spin-polarised): 3.8 min on 16 vCPUs (AMD EPYC)"}, {"method": "PBEsol", "program": "our DFT code", "values": {"volume": 35.08, "a": 4.527, "b": 20.032, "c": 13.927}, "magnetic_order": "antiferromagnetic", "vCPU_hours": 5.3, "longest_run": "Our DFT code, PBEsol single point with band energies (36 atoms, 40 k-points, bands at 63 k-points, spin-polarised): 8.7 min on 16 vCPUs (AMD EPYC)"}, {"method": "PBEsol", "program": "VASP 6.6.1", "values": {"volume": 35.11, "a": 4.529, "b": 20.036, "c": 13.927}, "magnetic_order": "antiferromagnetic, undecided"}, {"method": "revPBE", "program": "our DFT code", "values": {"volume": 39.08, "a": 4.637, "b": 20.969, "c": 14.469}, "magnetic_order": "antiferromagnetic", "vCPU_hours": 4.6, "longest_run": "Our DFT code, revPBE single point with band energies (36 atoms, 40 k-points, bands at 68 k-points, spin-polarised): 7.5 min on 16 vCPUs (Intel Xeon)"}, {"method": "RPBE", "program": "our DFT code", "values": {"volume": 39.68, "a": 4.653, "b": 21.108, "c": 14.545}, "magnetic_order": "antiferromagnetic", "vCPU_hours": 6.4, "longest_run": "Our DFT code, RPBE relaxation (18 atoms, 40 k-points, spin-polarised, 10 steps): 4.3 min on 16 vCPUs (AMD EPYC)"}], "GGAs with dispersion forces": [{"method": "BEEF-vdW", "program": "VASP 6.6.1", "values": {"volume": 38.55, "a": 4.634, "b": 20.729, "c": 14.448}, "magnetic_order": "antiferromagnetic, undecided"}, {"method": "optB86b-vdW", "program": "VASP 6.6.1", "values": {"volume": 36.11, "a": 4.565, "b": 20.199, "c": 14.099}, "magnetic_order": "ferromagnetic, undecided"}, {"method": "optB88-vdW", "program": "VASP 6.6.1", "values": {"volume": 36.78, "a": 4.584, "b": 20.329, "c": 14.207}, "magnetic_order": "antiferromagnetic, undecided"}, {"method": "PBE+D3", "program": "our DFT code", "values": {"volume": 35.41, "a": 4.54, "b": 20.042, "c": 14.008}, "magnetic_order": "antiferromagnetic", "vCPU_hours": 3.1, "longest_run": "Our DFT code, PBE+D3 single point with band energies (36 atoms, 40 k-points, bands at 63 k-points, spin-polarised): 2.6 min on 16 vCPUs (AMD EPYC)"}, {"method": "rev-vdW-DF2", "program": "VASP 6.6.1", "values": {"volume": 36.16, "a": 4.567, "b": 20.209, "c": 14.105}, "magnetic_order": "antiferromagnetic, undecided"}, {"method": "revPBE+D3", "program": "our DFT code", "values": {"volume": 34.96, "a": 4.526, "b": 19.91, "c": 13.969}, "magnetic_order": "antiferromagnetic", "vCPU_hours": 3.6, "longest_run": "Our DFT code, revPBE+D3 single point with band energies (36 atoms, 40 k-points, bands at 58 k-points, spin-polarised): 5.2 min on 16 vCPUs (Intel Xeon)"}, {"method": "rVV10", "program": "VASP 6.6.1", "values": {"volume": 37.53, "a": 4.616, "b": 20.457, "c": 14.308}, "magnetic_order": "antiferromagnetic, undecided"}, {"method": "vdW-DF-cx", "program": "VASP 6.6.1", "values": {"volume": 35.29, "a": 4.543, "b": 20.008, "c": 13.975}, "magnetic_order": "antiferromagnetic, undecided"}, {"method": "vdW-DF2", "program": "VASP 6.6.1", "values": {"volume": 40.72, "a": 4.714, "b": 21.096, "c": 14.741}, "magnetic_order": "ferromagnetic, undecided"}, {"method": "vdW-DF3-opt2", "program": "VASP 6.6.1", "values": {"volume": 35.88, "a": 4.557, "b": 20.147, "c": 14.069}, "magnetic_order": "antiferromagnetic, undecided"}], "meta-GGAs": [{"method": "LAK", "program": "VASP 6.6.1", "values": {"volume": 39.49, "a": 4.648, "b": 20.946, "c": 14.602}, "magnetic_order": "antiferromagnetic, undecided"}, {"method": "r²SCAN", "program": "our DFT code", "values": {"volume": 37.39, "a": 4.581, "b": 20.519, "c": 14.32}, "magnetic_order": "antiferromagnetic", "vCPU_hours": 5.0, "longest_run": "Our DFT code, r²SCAN relaxation (36 atoms, 40 k-points, spin-polarised, 3 steps): 5.4 min on 16 vCPUs (AMD EPYC)"}, {"method": "r²SCAN", "program": "VASP 6.6.1", "values": {"volume": 37.42, "a": 4.584, "b": 20.522, "c": 14.32}, "magnetic_order": "antiferromagnetic, undecided"}, {"method": "r²SCAN+D3", "program": "our DFT code", "values": {"volume": 36.47, "a": 4.559, "b": 20.286, "c": 14.196}, "magnetic_order": "antiferromagnetic", "vCPU_hours": 6.3, "longest_run": "Our DFT code, r²SCAN+D3 single point with band energies (36 atoms, 40 k-points, bands at 28 k-points, spin-polarised): 7.0 min on 16 vCPUs (AMD EPYC)"}, {"method": "r²SCAN+D4", "program": "our DFT code", "values": {"volume": 36.8, "a": 4.567, "b": 20.366, "c": 14.242}, "magnetic_order": "antiferromagnetic", "vCPU_hours": 4.5, "longest_run": "Our DFT code, r²SCAN+D4 single point with band energies (36 atoms, 40 k-points, bands at 28 k-points, spin-polarised): 3.3 min on 16 vCPUs (AMD EPYC)"}, {"method": "r²SCAN+rVV10", "program": "our DFT code", "values": {"volume": 36.41, "a": 4.56, "b": 20.265, "c": 14.185}, "magnetic_order": "antiferromagnetic", "vCPU_hours": 4.6, "longest_run": "Our DFT code, r²SCAN+rVV10 single point with band energies (36 atoms, 40 k-points, bands at 28 k-points, spin-polarised): 3.3 min on 16 vCPUs (AMD EPYC)"}], "hybrid functionals": [{"method": "B3LYP", "program": "our DFT code", "values": {"volume": 39.79, "a": 4.639, "b": 21.118, "c": 14.62}, "magnetic_order": "antiferromagnetic, undecided", "vCPU_hours": 24, "longest_run": "Our DFT code, B3LYP single point (36 atoms, 2 k-points, spin-polarised): 10 min on 32 vCPUs (AMD EPYC)"}, {"method": "HSE06", "program": "our DFT code", "values": {"volume": 37.17, "a": 4.57, "b": 20.487, "c": 14.293}, "magnetic_order": "ferromagnetic, undecided", "vCPU_hours": 18, "longest_run": "Our DFT code, HSE06 single point (36 atoms, 2 k-points, spin-polarised): 11 min on 32 vCPUs (Intel Xeon)"}, {"method": "HSE06+D3", "program": "our DFT code", "values": {"volume": 34.34, "a": 4.493, "b": 19.771, "c": 13.918}, "magnetic_order": "ferromagnetic, undecided", "vCPU_hours": 19, "longest_run": "Our DFT code, HSE06+D3 single point (36 atoms, 2 k-points, spin-polarised): 8.8 min on 32 vCPUs (AMD EPYC)"}, {"method": "HSEsol", "program": "our DFT code", "values": {"volume": 35.54, "a": 4.523, "b": 20.11, "c": 14.068}, "magnetic_order": "ferromagnetic, undecided", "vCPU_hours": 51, "longest_run": "Our DFT code, HSEsol relaxation (36 atoms, 2 k-points, spin-polarised, 8 steps): 39 min on 32 vCPUs (AMD EPYC)"}, {"method": "PBE0", "program": "our DFT code", "values": {"volume": 37.16, "a": 4.566, "b": 20.576, "c": 14.237}, "magnetic_order": "antiferromagnetic, undecided", "vCPU_hours": 21, "longest_run": "Our DFT code, PBE0 single point (36 atoms, 2 k-points, spin-polarised): 7.4 min on 32 vCPUs (AMD EPYC)"}, {"method": "r²SCAN0", "program": "our DFT code", "values": {"volume": 37.21, "a": 4.569, "b": 20.525, "c": 14.281}, "magnetic_order": "antiferromagnetic, undecided", "vCPU_hours": 22, "longest_run": "Our DFT code, r²SCAN0 single point (36 atoms, 2 k-points, spin-polarised): 6.1 min on 32 vCPUs (AMD EPYC)"}, {"method": "r²SCANh", "program": "our DFT code", "values": {"volume": 37.37, "a": 4.577, "b": 20.571, "c": 14.288}, "magnetic_order": "antiferromagnetic, undecided", "vCPU_hours": 28, "longest_run": "Our DFT code, r²SCANh single point (36 atoms, 4 k-points, spin-polarised): 13 min on 32 vCPUs (Intel Xeon)"}]}, "without_a_value": [{"methods": ["r²SCAN in ABINIT"], "why": "It gave no result. It was stopped before it finished."}, {"methods": ["SCAN in VASP"], "why": "Our set-up doesn't run it."}, {"methods": ["revTPSS in VASP"], "why": "Our set-up doesn't run it."}, {"methods": ["MS2 in VASP"], "why": "Our set-up doesn't run it."}, {"methods": ["r²SCAN-L in VASP"], "why": "Our set-up doesn't run it."}, {"methods": ["OFR2 in VASP"], "why": "Our set-up doesn't run it."}]}